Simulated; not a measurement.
{"formula": "W2MoAl4Ge2", "space_group": "C2", "property": "plasma frequency and Fermi velocity", "method": {"name": "r²SCAN", "program": "The DFT code and BoltzTraP2 26.3.1", "known_error": "In our tests on 28 metals, its plasma frequencies missed the measured ones by 13% in the median and were mostly too high, most of all in the magnets Fe and FeSn, at 1.7 and 2.6 times the measured."}, "notes": ["BoltzTraP2 interpolated the bands from 438 irreducible k-points. The sums over the Fermi surface are at 300 K, without spin–orbit coupling. The plasma frequency is Drude's, unscreened. All electrons are taken to have one mean free path λ, which isn't calculated. Correlations that make electrons heavier are left out."], "values": {"plasma_frequency_eV": 2.68, "rms_fermi_velocity_1e5_m_per_s": 3.83, "resistivity_times_mean_free_path_1e-16_ohm_m2": 29.2, "lowest_plasma_frequency_eV": 2.14, "highest_plasma_frequency_eV": 3.25, "resistivity_times_mean_free_path_along_best_axis_1e-16_ohm_m2": 20.9, "resistivity_times_mean_free_path_along_worst_axis_1e-16_ohm_m2": 47.4}, "structure": {"cell": {"a": 4.819, "b": 8.37, "c": 6.701, "beta": 90.81}, "sites": [["W", "4c", 0.2248, 0, 0.6544], ["Mo", "2a", 0, 0.2337, 0], ["Al", "2a", 0, 0.5654, 0], ["Al", "2a", 0, 0.9014, 0], ["Al", "4c", 0.2345, 0.3288, 0.6713], ["Ge", "4c", 0.2293, 0.6693, 0.6721]], "relaxed_in": "r²SCAN", "starting_structure": "a calculated one, made by putting other elements into a structure from the Materials Project or the Crystallography Open Database and relaxing it with the learned potential PET-OMat"}, "ground_state": {"method": "r²SCAN", "program": "dft", "energy_above_hull_meV_per_atom": 55, "magnetic_order": "none"}, "notes_on_the_results": {"notes": ["The plasma frequency is 3.25 eV along c, 2.52 along a and 2.14 along b, with a root mean square of 2.68. On their own k-mesh, these sums have 0.28 states per eV and atom at the Fermi level.", "The resistivity times λ is 20.9 × 10⁻¹⁶ Ω m² along c, 29.5 normal to the bc plane and 47.4 along b, with a harmonic mean of 29.2."]}, "run_times": {"this_property": ["r²SCAN single point with band energies, 3 runs (9 atoms, 320 k-points): from 12 s (bands at 171 k-points) to 18 s (bands at 438 k-points) on 16 vCPUs (AMD EPYC), summing to 43 s.", "BoltzTraP2, band interpolation and Boltzmann transport, 2 runs (9 atoms, 4 bands): 3 s (171 irreducible k-points) and 4 s (438 irreducible k-points) on 4 vCPUs (AMD EPYC).", "Together these used 12 vCPU-minutes."]}}